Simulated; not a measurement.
{"formula": "Nd4Si2O7S3", "space_group": "I4_1/amd", "property": "effective masses", "method": {"name": "r²SCAN without spin–orbit coupling or phonons, as the bare bands' conductivity masses, averaged over each edge's carriers at 300 K", "program": "Our DFT code and BoltzTraP2 26.3.1"}, "notes": ["A carrier's mass is the harmonic mean over directions.", "The distance to the next band is the least at one k-point, among the states within 0.1 eV of the edge.", "A density-of-states mass gives the effective density of states at 300 K, and can lie under the conductivity mass where a band isn't parabolic.", "Real 4f levels, which are left out, can lie within the gap, and then take the place of a band edge.", "Coordinates of k are in the reciprocal axes of the conventional cell.", "The remaining notes are on the crystal's structure and ground state.", "Nd is calculated as trivalent, with its 4f electrons held in the core, so their moment and levels are left out. Its PAW file is pslibrary's, regenerated with an added f projector that was set by agreement with VASP.", "The gap in r²SCAN is usually too narrow, but the 4f levels that are left out, above all Pr's and Tb's, can really lie inside a wide gap, and make the real one narrower still."], "caution": "Some of these results are doubtful; see the notes after them.", "values": {"electron_mass_mₑ": 2.1, "electron_masses_by_direction_mₑ": {"in the ab plane": 3.4, "along c": 1.1}, "electron_density_of_states_mass_mₑ": 3.4, "effective_density_of_conduction_states_at_300_K_per_cm3": 1.6e+20, "conduction_bottom_at": "Γ", "distance_to_the_next_conduction_band_eV": 0.03, "hole_mass_mₑ": 15, "hole_masses_by_direction_mₑ": {"in the ab plane": 24, "along c": 8.1}, "hole_density_of_states_mass_mₑ": 9.2, "effective_density_of_valence_states_at_300_K_per_cm3": 7e+20, "valence_top_at": "near k = (0, 0, 0.61)", "distance_to_the_next_valence_band_eV": 0.0}, "structure": {"origin_choice": 2, "cell": {"a": 11.975, "c": 14.17}, "sites": [["Nd", "16g", 0.1714, 0.4214, 0.875], ["Nd", "16h", 0, 0.0126, 0.3423], ["Si", "16h", 0, 0.1257, 0.0973], ["O", "8e", 0, 0.25, 0.1452], ["O", "16h", 0, 0.0232, 0.1741], ["O", "32i", 0.1186, 0.1094, 0.0433], ["S", "4a", 0, 0.75, 0.125], ["S", "4b", 0, 0.25, 0.375], ["S", "16f", 0.3512, 0, 0]], "relaxed_in": "r²SCAN", "starting_structure": "a calculated one from the Materials Project"}, "ground_state": {"method": "r²SCAN", "program": "our DFT code", "energy_above_hull_meV_per_atom": 0, "magnetic_order_without_4f_moments": "none"}, "notes_on_the_results": {"notes": ["HSE06 puts the valence top at Γ, so the holes' masses may differ from these."], "on_the_method": {"known_error": "We have no test on bands as narrow as its holes', whose masses depend strongly on the functional, and whose real carriers often hop as small polarons."}}, "run_times": {"this_property": ["Our DFT code, r²SCAN single point with band energies, 6 runs (64 atoms, 2×2×2 k-mesh): from 10 s (bands at 12 k-points) to 3.9 min (bands at 320 k-points) on 16 vCPUs (AMD EPYC), summing to 10 min.", "Our DFT code, r²SCAN single point with band energies (64 atoms, 2×2×2 k-mesh, bands at 1 k-point): 28 s on 4 vCPUs (AMD EPYC).", "BoltzTraP2, band interpolation and Boltzmann transport (64 atoms, 8 bands, 174 irreducible k-points): 7 s on 4 vCPUs (AMD EPYC).", "Together these used 2.8 vCPU-hours."]}}